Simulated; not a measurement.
{"material": "amorphous Ge₃₇As₂₄Sb₈Te₃₁", "family": "selector and phase-change alloys", "design": {"base": "Ge", "second": "Sb", "second_percent": 8, "third": "Te", "third_percent": 31, "fourth": "As", "fourth_percent": 24}, "nominal_atomic_percent": {"As": 24.0, "Ge": 37.0, "Sb": 8.0, "Te": 31.0}, "method": "One cell of this glass, which learned potentials quenched from the melt and DFT then relaxed. One cell's values scatter about the glass's. The melts were cooled under a load, which was chosen to bring six trial glasses near their measured densities. So fast a quench leaves more disorder than a real glass has, and the composition may really crystallise or unmix. VASP then calculated the cells in r²SCAN+rVV10 at one k-point, without spin. A cell counts as relaxed if no force is over 0.15 eV/Å. A learned potential proposes how the ions follow a strain or a field, and directions in which it slides are pinned. That can leave one cell's modulus a fifth too high. The moduli are Voigt's averages, an upper bound. Neighbours are counted within 0.4 Å of the sum of their covalent radii but not across four-membered rings, and their means are over the atoms. The mean bond length averages each kind of bond's median. The formation energy is from the elements' crystals and molecules, whose runs had their own cutoff and k-meshes, with no correction. The electrons' responses are plain r²SCAN's. The spectrum is of independent electrons on a finer mesh, with the empty bands raised by HSE06's shift. Tauc's line is fitted where α is 100,000 to 400,000 per cm. The index is at 1550 nm, from that spectrum alone. The index leaves out the defects' absorption, below the Tauc gap or under 0.25 eV in r²SCAN. A nearly gapless cell's index can be a fifth from the others'.", "check_against_measurements": {"summary": "Against measurements on chalcogenide films and glasses, this method's mean error, and its root-mean-square error in a change, were: density 3% low and 4% (32 cases, and 1 with no value); Young's modulus 14% low and 20% (32 cases); index 7% high and 11% (18 cases); dielectric constant κ 4% high and 24% (8 cases, and 2 with no value); Tauc gap 22% low and 29% (27 cases). Over amorphous materials of all sorts, they were 1% high and 2% for 50 bond lengths, and 1% high and 13% for 53 coordination numbers. Between like materials the Tauc gap did no better than predicting no change. There were too few cases to judge dielectric constant κ. No formation energy or thermal conductivity was compared.", "properties": {"density": {"bar": "met", "least_change_taken_as_resolved": "10%"}, "Young's modulus": {"bar": "missed, with an error in a change of 20%, against a bar of 13% and 44% for predicting no change", "least_change_taken_as_resolved": "22%"}, "refractive index": {"bar": "missed, with an error in a change of 11%, against a bar of 3.5% and 22% for predicting no change", "least_change_taken_as_resolved": "13%"}, "mean bond length": {"bar": "missed, with an error in a change of 2.7% among films, against a bar of 2% and 22% for predicting no change", "least_change_taken_as_resolved": "4%"}, "mean coordination number": {"bar": "missed, with an error in a change of 13% (15% among films), against a bar of 10% and 69% for predicting no change", "least_change_taken_as_resolved": "17%"}}, "failed": {"Tauc gap, between like materials": "an error in a change of 29%, against a bar of 9% and 24% for predicting no change"}}, "atoms_in_the_cell": {"As": 24, "Ge": 37, "Sb": 8, "Te": 31}, "density_g_per_cm3": 5.399, "youngs_modulus_gpa": 32.625, "mean_coordination": 3.08, "mean_bond_length_angstrom": 2.626, "formation_energy_ev_per_atom": 0.084, "bulk_modulus_gpa": 23.924, "shear_modulus_gpa": 12.817, "failures": [], "structure_from_the_learned_potential": {"cubic_cell_side_angstrom": 14.174, "positions_angstrom": {"As": [[10.858, 9.999, 8.918], [8.599, 0.793, 5.086], [10.772, 4.566, 3.908], [4.986, 8.084, 12.583], [5.557, 12.961, 12.611], [1.489, 12.302, 11.818], [6.207, 11.529, 0.317], [3.852, 11.996, 11.11], [3.313, 10.287, 0.359], [1.393, 4.989, 12.171], [8.951, 11.08, 4.15], [11.038, 10.506, 2.947], [10.346, 2.895, 9.9], [6.314, 14.103, 5.072], [2.723, 3.06, 1.306], [1.122, 11.183, 13.986], [11.638, 0.92, 0.053], [8.402, 7.72, 4.163], [9.043, 9.389, 5.94], [2.354, 4.769, 3.002], [12.356, 13.053, 1.294], [7.053, 4.29, 5.273], [11.882, 3.305, 11.78], [11.953, 10.153, 13.18]], "Ge": [[6.911, 5.201, 9.036], [3.99, 9.552, 10.922], [12.134, 0.365, 3.278], [0.752, 3.52, 14.066], [5.636, 6.239, 11.015], [13.581, 4.647, 10.541], [6.922, 2.63, 11.911], [3.539, 6.693, 2.165], [11.281, 8.286, 6.016], [8.661, 12.18, 14.149], [13.193, 1.311, 11.27], [11.174, 0.868, 8.542], [3.969, 4.601, 11.914], [10.463, 9.348, 11.328], [14.168, 3.9, 8.231], [2.403, 8.033, 0.439], [3.078, 9.833, 7.016], [9.076, 5.675, 5.31], [2.749, 13.152, 5.258], [1.12, 7.425, 12.554], [4.612, 4.035, 0.102], [10.263, 1.36, 2.031], [4.132, 0.486, 13.863], [6.846, 9.523, 13.236], [0.054, 5.569, 2.63], [10.193, 6.813, 11.269], [8.873, 1.362, 11.142], [9.681, 12.8, 5.804], [3.511, 10.716, 2.873], [10.108, 10.232, 0.681], [4.85, 12.24, 8.258], [9.933, 13.984, 12.819], [3.144, 5.145, 6.035], [5.433, 1.658, 3.428], [13.895, 3.15, 5.714], [12.795, 3.991, 1.262], [13.076, 7.949, 13.676]], "Sb": [[13.076, 11.3, 8.283], [5.314, 1.16, 7.244], [10.984, 7.851, 3.384], [8.766, 11.453, 8.013], [0.919, 13.39, 1.42], [14.158, 10.339, 10.794], [10.711, 6.027, 7.379], [1.813, 8.296, 10.089]], "Te": [[0.106, 8.214, 1.918], [7.831, 14.024, 9.316], [12.658, 7.051, 10.1], [8.229, 10.703, 11.38], [7.635, 5.098, 12.367], [1.116, 1.226, 12.793], [12.257, 13.205, 5.527], [13.685, 9.2, 6.512], [11.458, 5.991, 14.056], [5.72, 6.065, 6.709], [8.666, 7.293, 8.902], [4.136, 13.723, 2.23], [5.322, 9.493, 8.663], [5.857, 5.828, 1.503], [11.721, 13.308, 10.933], [4.866, 11.351, 5.536], [0.125, 1.8, 3.213], [11.236, 2.7, 5.781], [3.581, 2.457, 5.395], [2.133, 12.322, 7.873], [8.377, 13.765, 2.2], [6.348, 2.023, 0.239], [8.471, 8.179, 0.522], [7.832, 2.589, 7.206], [4.689, 2.451, 10.589], [13.958, 1.236, 8.759], [3.622, 8.285, 4.136], [2.504, 4.511, 8.564], [13.798, 5.799, 5.196], [1.033, 11.554, 3.709], [8.986, 3.592, 2.245]]}}, "structure_relaxed_by_dft": {"cubic_cell_side_angstrom": 14.254, "positions_angstrom": {"As": [[10.846, 10.222, 8.882], [8.613, 0.648, 4.817], [10.895, 4.514, 3.947], [4.945, 8.119, 12.747], [5.639, 12.998, 12.675], [1.516, 12.399, 11.972], [6.263, 11.59, 0.338], [3.844, 12.092, 11.235], [3.34, 10.374, 0.492], [1.379, 5.09, 12.309], [8.941, 11.083, 4.139], [11.035, 10.569, 2.914], [10.428, 2.959, 9.925], [6.304, 14.166, 5.063], [2.693, 3.083, 1.325], [1.136, 11.209, 14.128], [11.731, 0.894, 0.026], [8.485, 7.719, 4.085], [8.913, 9.372, 5.899], [2.331, 4.805, 3.013], [12.45, 13.114, 1.258], [7.069, 4.337, 5.289], [11.92, 3.359, 11.843], [12.036, 10.173, 13.199]], "Ge": [[6.844, 5.199, 9.056], [3.991, 9.634, 11.066], [12.218, 0.319, 3.265], [0.704, 3.589, 14.166], [5.564, 6.369, 11.04], [13.683, 4.69, 10.611], [6.914, 2.706, 11.928], [3.536, 6.746, 2.213], [11.235, 8.386, 6.086], [8.74, 12.108, 13.957], [13.261, 1.363, 11.374], [11.288, 0.922, 8.565], [3.926, 4.724, 12.028], [10.542, 9.341, 11.319], [14.221, 4.006, 8.25], [2.498, 8.109, 0.418], [3.326, 9.735, 7.145], [9.143, 5.684, 5.281], [2.978, 13.096, 5.355], [1.139, 7.542, 12.645], [4.585, 4.113, 0.15], [10.349, 1.355, 2.003], [4.189, 0.478, 13.902], [6.834, 9.523, 13.363], [0.044, 5.644, 2.606], [10.299, 6.788, 11.209], [8.935, 1.459, 11.19], [9.714, 12.832, 5.73], [3.599, 10.666, 3.013], [10.169, 10.232, 0.612], [5.034, 12.177, 8.333], [9.98, 14.125, 12.871], [3.197, 5.115, 6.051], [5.394, 1.709, 3.468], [13.997, 3.151, 5.69], [12.83, 4.045, 1.281], [13.17, 7.99, 13.768]], "Sb": [[13.209, 11.412, 8.292], [5.554, 1.158, 7.332], [11.08, 7.929, 3.403], [8.809, 11.725, 8.029], [0.993, 13.43, 1.5], [14.233, 10.48, 10.865], [10.705, 6.041, 7.397], [1.802, 8.408, 10.165]], "Te": [[0.15, 8.273, 1.914], [7.8, 14.081, 9.479], [12.774, 7.097, 10.061], [8.289, 10.78, 11.517], [7.598, 5.208, 12.358], [1.092, 1.258, 12.915], [12.301, 13.173, 5.477], [13.729, 9.174, 6.625], [11.553, 6.007, 14.132], [5.725, 6.168, 6.67], [8.652, 7.283, 8.946], [4.193, 13.821, 2.197], [5.505, 9.481, 8.907], [5.891, 5.821, 1.655], [11.746, 13.445, 10.941], [5.069, 11.231, 5.689], [0.142, 1.746, 3.255], [11.33, 2.684, 5.843], [3.644, 2.41, 5.575], [2.273, 12.247, 7.919], [8.439, 13.844, 2.271], [6.341, 2.101, 0.185], [8.557, 8.145, 0.417], [7.936, 2.763, 7.232], [4.649, 2.6, 10.617], [14.033, 1.284, 8.86], [3.01, 8.237, 4.244], [2.485, 4.648, 8.615], [13.804, 5.838, 5.184], [1.132, 11.642, 3.806], [9.072, 3.589, 2.262]]}}, "run_times": ["melt and quench on a learned NEP in LAMMPS, and an anneal on PET-MAD-S 1.6, 6 runs (100 atoms): 1,301 to 1,464 s each on 4 vCPUs (AMD EPYC).", "r²SCAN+rVV10 relaxation in VASP, 6 runs (100 atoms): 488 to 1,061 s each on 16 vCPUs (AMD EPYC, Intel Xeon).", "r²SCAN response to a field in VASP, 2 runs (100 atoms): 2,484 to 2,853 s each on 16 vCPUs (AMD EPYC, Intel Xeon).", "r²SCAN+rVV10 force constants in VASP, 2 runs (100 atoms): 497 to 1,108 s each on 16 vCPUs (AMD EPYC).", "r²SCAN+rVV10 elastic constants in VASP, 6 runs (100 atoms): 685 to 943 s each on 16 vCPUs (AMD EPYC, Intel Xeon).", "HSE06 levels in VASP, 4 runs (100 atoms): 167 to 310 s each on 16 vCPUs (AMD EPYC).", "r²SCAN optical spectrum in VASP, 4 runs (100 atoms): 441 to 813 s each on 16 vCPUs (AMD EPYC, Intel Xeon).", "r²SCAN response to a field in VASP, with no result, 2 runs: 86 to 7,059 s each on 16 vCPUs (AMD EPYC)."]}